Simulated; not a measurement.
{"film": "amorphous In–Zn oxide (In:Zn = 1:3)", "defect": "an oxygen vacancy", "series": "Oxygen vacancies in amorphous In–Zn oxide (In:Zn = 1:3), from site to site", "method": "Plane-wave PAW DFT in our DFT code, at the one k-point (¼, ¼, ¼) and at the film's own fixed lattice. r²SCAN found the structures, with the middle of a smooth cutoff at 330 eV in the searches and then at 540 eV. HSE06, DD-PBE0 and HISS are single points at those structures, at 510 eV. DD-PBE0 has 1/ε∞ = 0.252 of exact exchange, by the film's calculated ε∞, and HISS is a double range-separated hybrid. An even number of electrons was relaxed without spin, and then tested for a lower magnetic state in r²SCAN, but in the hybrids only at saddles with a narrow gap. \"HSE06, relaxed\" is no single point, but has each structure converged again in HSE06. At each charge DFT relaxed starting structures about the site, and for a full shell that stayed there a learned potential proposed more. The lowest form at the site was taken, which needn't be the lowest in the cell. Where hops were searched, it then settled, step by step, into any lower minimum that it reaches with its electrons kept, either over less than 0.2 eV or, if that minimum is no hop away, by a way no higher than its lowest hop. Values are for the settled form unless they say otherwise. A vacancy lies at that O site of the perfect film which is left over when all O are matched to those by the least movement, so it can move while trapped electrons stay on some of the same metals. An ionised one often settles at another site, and its main level then includes that move. Annealing, which wasn't done, would let an ionised one find lower sites and the glass close up further about it, and so raise its levels. A formation energy has the Fermi level at the conduction edge, counts O from ½O₂ and H from ½H₂ at rest, and has Kumagai and Oba's correction for a charge's images. A level (q/q′) is the Fermi level at which those charges tie. Levels are counted from the same method's conduction edge in the perfect cell, with its atoms at rest, so a negative one is in the gap and a positive one in the band. That edge is at Γ, from a 2×2×2 mesh. Electrons that spread over more than a quarter of the atoms are the band's, and give no value. Atoms' shares and charges, lengths and harmonic wavenumbers are r²SCAN's. A free energy adds the ideal gas and three modes for each atom that comes or goes, and no other change in the film's vibrations or edges. To see whether the glass itself had relaxed, each full shell's form was undone, with any missing O put back in the best of up to 25 holes. A form one hop away wasn't, and may include such a gain. It's the end of one of the lowest few hops, and others may end lower. In, Ga and Zn count as bonded to O within 2.65, 2.35 and 2.5 Å, and to H within 2.45, 2.2 and 2.25. A bond to O is broken or made if it passes that by 0.15 Å on both sides. Coordinates are in Å from the O, the vacant site, the H or the middle of two H.", "film's_making": "The film is modelled by 7 cubic, periodic and stoichiometric cells of 153 atoms, with no surface and no hydrogen of their own. A learned potential cooled each from a melt, at 30 K/ps from 1,900 to 700 K, at no pressure. Most compositions were cooled more slowly, but those like this one then tend to crystallise. 3 more of this film's cells were dropped for beginning to crystallise. r²SCAN relaxed the cells to zero pressure, though a cube keeps a shear stress of about 1 GPa, and aged them: it put a vacancy (neutral, and +2) or a proton at each O, or a hydride beside each metal atom, relaxed, undid that and relaxed again, and kept any form that was over 0.04 eV lower with no O–O or metal–metal bond. A wider search can still find lower ones. A sputtered or ALD film isn't made so, and its structure may differ.", "known_errors": "At 34 sites r²SCAN's search was repeated with twice the effort and another seed. Of their 60 forms, 49 kept their energy within 0.05 eV. Seven came out lower, by up to 0.4 eV (about 30% of r²SCAN's gap), and four higher, by up to 0.75. Forms in five compositions were relaxed again in cells eight times as large, in r²SCAN at the lower cutoff and with no new search. Some bare vacancies then gave their electrons to the band, and fell by 0.4 to 1.5 eV (30% of r²SCAN's gap or more), so the small cell can hold forms that a film wouldn't. They were all three neutral ones whose filled level lay within 0.3 eV of the conduction edge, three of 13 from there to 0.7, and seven of nine at +1 within 0.6, but none of 13 deeper forms. With electrons kept at the defect, 39 levels moved by 0.05 eV (root mean square; 4% of that gap), and 81 formation energies by 0.06, but 20 others, in which more than five atoms move over 0.5 Å, by 0.18 (15%). At the same structures, 16 r²SCAN levels differed in VASP by 0.04 eV, and 40 formation energies by 0.07 (root mean squares; 3 and 5% of the gap). From each method's conduction edge, 29 levels lay on average 0.57 eV higher in r²SCAN than in the RPA with G₀W₀'s edge, and 0.40 higher in HSE06 (19 and 14% of G₀W₀'s gap). DD-PBE0's and HISS's differed from the RPA's by 2 and 5% of it (root mean squares), though their gaps are 17% wider. Where the ionised vacancy barely stays at its site, how far it settles depends on the search. ", "lab_check": "We found no measured thermodynamic level or formation energy of this defect in an amorphous film, so those and their trends with composition are unchecked. In crystalline ZnO, each method makes the vacancy deep, with no stable +1 charge, as is observed. Its filled level's depth there was 32% (1.0 eV) less than its absorption peak's energy in HSE06, which misses our bar of 0.8 eV, and 9 to 11% less in DD-PBE0 and HISS. With no bar set, 53 neutral vacancies' filled levels in amorphous InGaZnO₄ were compared with the mean optical depths of states in two sorts of transistor, which were put down to vacancies only by comparison with DFT. On average HSE06's were 17 and 31% too shallow, DD-PBE0's 36 and 13% too deep, and HISS's within 15%. HSE06's gap of amorphous InGaZnO₄ is 21% under measured ones, and DD-PBE0's and HISS's are 8 to 9% over.", "cell": {"atoms": "In18 Zn54 O81", "side_Å": 12.39, "film's_density_g/cm³": 6.03}, "site": "cell 3, site 77 (In2Zn2), an O that was chosen at random, apart from its cell's others", "that_O_in_the_perfect_film": {"its_metals_(and_how_many_O_each_has)": "Zn at 1.92 Å (4 O), Zn at 2.15 Å (5 O), In at 2.17 Å (5 O), In at 2.43 Å (6 O)", "Bader_charge_e": -1.28, "electron's_potential_energy_over_the_mean_at_O_eV": 0.11, "atoms_within_3.5_Å_xyz": "O 0.00 0.00 0.00; Zn -0.23 -0.65 1.79; Zn -2.07 -0.58 -0.14; In 1.43 -1.32 -0.94; In 1.85 1.26 0.93; Zn -0.82 2.44 -0.18; O -2.41 1.43 0.17; O 0.86 0.69 2.67; O 2.73 -0.72 0.63; O 1.23 0.01 -2.62; O -1.96 -1.06 -2.12; Zn -0.68 0.07 -3.09; O 0.33 -3.05 -0.90; O 0.71 3.01 1.05; O 0.53 -2.35 2.30; O -2.11 -2.60 0.29; Zn -0.42 -3.31 0.95; O 0.27 3.04 -1.70"}, "cell's_gap_eV": {"r²SCAN": 0.96, "HSE06": 2.08, "DD-PBE0": 2.78, "HISS": 2.95, "HSE06, relaxed": 2.13}, "calculated_static_permittivity_in_the_correction": 13.3, "charges": [{"charge": "+2", "starting_structures": "28, of which 4 went to another place or bonding", "has_settled_at_another_O_site": {"its_metals_(and_how_many_O_each_has)": "Zn at 1.87 Å (3 O), Zn at 1.94 Å (4 O), Zn at 2.03 Å (4 O), Zn at 2.17 Å (5 O)", "Bader_charge_e": -1.28, "electron's_potential_energy_over_the_mean_at_O_eV": -0.19}, "from_the_chosen_site_Å": 5.85, "film's_change": {"furthest_move": "O by 2.76 Å", "move_over_0.5_Å": "5 O and 2 Zn", "bonds_broken": "2 In–O and 7 Zn–O", "bonds_made": "3 In–O and 6 Zn–O"}, "atoms_within_3.5_Å_xyz": "O 1.12 0.48 1.23; Zn 1.60 0.47 -0.64; Zn -1.05 -1.11 -1.76; Zn -1.35 2.01 -0.47; Zn 0.18 -0.78 2.38; O -1.30 0.71 -2.07; O -1.68 -0.56 2.04; O -1.25 -2.38 -0.34; O 0.53 2.83 -0.50; Zn 0.36 -2.82 0.70; O 1.49 0.92 -2.48; In 0.77 2.55 1.59; O -1.36 2.36 1.56; O 1.85 -2.61 -0.49", "formation_energy_eV": {"r²SCAN": 2.73, "HSE06": 2.93, "DD-PBE0": 3.57, "HISS": 3.93, "HSE06, relaxed": 2.97}, "of_which_the_images'_correction_in_r²SCAN_eV": 0.42, "a_lower_form_one_hop_away": {"hop": "the vacancy moves", "barrier_in_r²SCAN_eV": 0.53, "formation_energy_eV": {"r²SCAN": 2.27, "HSE06": 2.43, "DD-PBE0": 3.07, "HISS": 3.43, "HSE06, relaxed": 2.48}}, "formation_energy_at_the_chosen_site,_before_it_settles_eV": {"r²SCAN": 2.88, "HSE06": 3.07, "DD-PBE0": 3.71, "HISS": 4.08, "HSE06, relaxed": 3.11}}, {"charge": "+1", "starting_structures": "3, of which 1 gave electrons to the conduction band", "trapped_electrons": {"of_the_highest_filled_level": "Zn with 3 O has 20% (and gains 0.31 e), Zn with 4 O has 9% (and gains 0.14 e)", "closest_of_those_metals": "Zn–Zn at 2.59 Å, against 2.66 in the perfect film"}, "film's_change": {"furthest_move": "Zn by 0.56 Å", "move_over_0.5_Å": "1 Zn", "bonds_broken": "1 Zn–O", "bonds_made": "1 Zn–O"}, "trapped_electrons'_Kohn–Sham_level_eV": {"r²SCAN": -0.09, "HSE06": -0.51, "DD-PBE0": -1.15, "HISS": -0.95, "HSE06, relaxed": -0.61}, "formation_energy_eV": {"r²SCAN": 3.23, "HSE06": 3.26, "DD-PBE0": 3.6, "HISS": 3.98, "HSE06, relaxed": 3.29}, "of_which_the_images'_correction_in_r²SCAN_eV": 0.1}, {"charge": "0", "starting_structures": "44, of which 9 gave electrons to the conduction band", "trapped_electrons": {"of_the_highest_filled_level": "Zn with 3 O has 18% (and gains 0.54 e), In with 4 O has 9% (and gains 0.31 e), Zn with 4 O has 8% (and gains 0.17 e)", "closest_of_those_metals": "Zn–Zn at 2.51 Å, against 2.66 in the perfect film"}, "film's_change": {"furthest_move": "Zn by 0.29 Å"}, "atoms_within_3.5_Å_xyz": "Zn -0.16 -0.62 1.50; In 1.32 -1.31 -0.82; Zn -2.11 -0.70 -0.07; In 2.00 1.40 0.96; O -2.32 1.37 0.15; O 1.14 0.07 -2.46; Zn -0.86 2.57 -0.19; O 0.87 0.67 2.55; O 2.76 -0.57 0.56; O -1.98 -1.06 -2.09; Zn -0.72 0.08 -3.09; O 0.29 -3.11 -0.92; O 0.56 -2.30 2.25; O 0.71 3.03 1.02; Zn -0.44 -3.30 0.95; O -1.67 -0.67 2.97; O -2.18 -2.72 0.25", "trapped_electrons'_Kohn–Sham_level_eV": {"r²SCAN": -0.18, "HSE06": -0.68, "DD-PBE0": -1.33, "HISS": -1.09, "HSE06, relaxed": -0.76}, "formation_energy_eV": {"r²SCAN": 3.41, "HSE06": 3.2, "DD-PBE0": 3.23, "HISS": 3.64, "HSE06, relaxed": 3.2}}], "level_(+2/0)_from_the_conduction_edge_eV": {"r²SCAN": 0.34, "HSE06": 0.14, "DD-PBE0": -0.17, "HISS": -0.15, "HSE06, relaxed": 0.12}, "that_level_with_the_lower_forms_one_hop_away_eV": {"r²SCAN": 0.57, "HSE06": 0.38, "DD-PBE0": 0.08, "HISS": 0.11, "HSE06, relaxed": 0.36}, "stable_charge_at_the_conduction_edge,_before_any_hop": {"r²SCAN": "+2", "HSE06": "+2", "DD-PBE0": "0", "HISS": "0", "HSE06, relaxed": "+2"}, "those_methods_agree_on_it": false, "levels_with_every_charge_at_the_chosen_site_eV": {"(+2/0)": {"r²SCAN": 0.26, "HSE06": 0.06, "DD-PBE0": -0.24, "HISS": -0.22, "HSE06, relaxed": 0.05}, "(+2/+1)": {"r²SCAN": 0.35, "HSE06": 0.19, "DD-PBE0": -0.11, "HISS": -0.09, "HSE06, relaxed": 0.18}, "(+1/0)": {"r²SCAN": 0.18, "HSE06": -0.06, "DD-PBE0": -0.37, "HISS": -0.34, "HSE06, relaxed": -0.09}}, "correlation_energy_U_there,_the_second_electron's_level_less_the_first's_eV": {"r²SCAN": -0.17, "HSE06": -0.25, "DD-PBE0": -0.26, "HISS": -0.25, "HSE06, relaxed": -0.28}, "notes": ["At charge +2, it settled further once its search was pooled with another in this cell.", "At charge +2, the film doesn't go back once the defect is undone, but in r²SCAN stays 0.14 eV over where it began.", "At charge +1, in r²SCAN and HSE06, the highest filled level lies over the conduction edge or within 0.6 eV of it, so in a larger cell the band may take its electrons.", "At charge 0, in r²SCAN, the highest filled level lies over the conduction edge or within 0.3 eV of it, so in a larger cell the band may take its electrons.", "In DD-PBE0 and HISS, the other charge is the stable one after that hop."], "note_on_the_runs": "A run of rough relaxations has up to four, with the time of all and the steps of the longest.", "run_times": ["rough r²SCAN relaxations of a search, in our DFT code, 30 runs (152 to 153 atoms): 44 to 614 s each on 8 vCPUs (AMD EPYC).", "relaxations with a learned potential, and not DFT, 2 runs (152 atoms): 4 s each on one shared H100.", "rough r²SCAN relaxations of a search, in our DFT code, 7 runs (153 atoms): 192 to 855 s each on 4 vCPUs (AMD EPYC, AMD EPYC 9755).", "r²SCAN relaxation and single point, in our DFT code, 5 runs (152 to 153 atoms): 147 to 229 s each on 8 vCPUs (AMD EPYC, AMD EPYC 9755).", "single points in HSE06, DD-PBE0, HISS, with the search for lower states, in our DFT code (152 atoms): 42 s on one H100.", "HSE06 relaxation and single point, in our DFT code (152 atoms): 19 s on one H100.", "single points in HSE06, DD-PBE0, HISS, with the search for lower states, in our DFT code, 4 runs (152 to 153 atoms): 33 to 77 s each on one H200.", "HSE06 relaxation and single point, in our DFT code, 4 runs (152 to 153 atoms): 17 to 36 s each on one H200.", "the molecule O₂ in each method, in our DFT code (2 atoms): 72 s on one H200.", "r²SCAN force constants by finite differences, in our DFT code (153 atoms): 181 s on 8 vCPUs (AMD EPYC).", "r²SCAN relaxation and single point, in our DFT code (153 atoms): 11 s on one H200.", "single points in r²SCAN, HSE06, DD-PBE0, HISS, with the search for lower states, in our DFT code (153 atoms): 92 s on one H200.", "single points in HSE06, with the search for lower states, in our DFT code (153 atoms): 29 s on one H200."]}